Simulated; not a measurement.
{"formula": "ZrTiPt6", "space_group": "P6_3/mmc", "property": "Bader charges", "method": {"name": "r²SCAN, with Bader's analysis of the density", "program": "our DFT code", "known_error": "In our tests on over 100 crystals, our DFT code's and VASP's mean charges of an element differed by 0.01 e in the median, and by about 0.3 e at most, in perchlorates, where our DFT code's match a calculation with all the electrons."}, "notes": ["A Bader charge is not an oxidation state: in a salt it's usually smaller, and in an alloy it also counts how the atoms share the space.", "Our own script averages the atoms' charges, and gives any maximum of the density on a bond between two like atoms of a non-metal or metalloid to those atoms.", "Electrons between the atoms, as in an electride, count as an atom's unless the density has a maximum there.", "The values leave out spin–orbit coupling."], "values": {"mean_charges_e": {"Zr": 1.95, "Ti": 1.71, "Pt": -0.61}, "mean_basin_volumes_Å3": {"Zr": 11.2, "Ti": 9.2, "Pt": 17.5}}, "structure": {"cell": {"a": 5.621, "c": 9.184}, "sites": [["Zr", "2a", 0, 0, 0], ["Ti", "2c", "1/3", "2/3", 0.25], ["Pt", "6g", 0.5, 0, 0], ["Pt", "6h", 0.8298, 0.6596, 0.25]], "relaxed_in": "r²SCAN", "starting_structure": "a calculated one, made by putting other elements into a structure from the Materials Project or the Crystallography Open Database and relaxing it with the learned potential PET-OMat"}, "ground_state": {"method": "r²SCAN", "program": "our DFT code", "energy_above_hull_meV_per_atom": 17, "magnetic_order": "none"}, "run_times": {"this_property": ["Our DFT code, r²SCAN single point with Bader charges (16 atoms, 486 k-points): 75 s on 4 vCPUs (Intel Xeon)."]}}